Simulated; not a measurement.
{"formula": "Ag2ZnGeTe4", "space_group": "I-4", "property": "Raman spectrum", "method": {"name": "harmonic modes at Γ, from force constants by displacements in r²SCAN+rVV10, and Born charges and Raman tensors by perturbation theory in r²SCAN, with Placzek's formula for a powder's areas at 532 nm and 300 K, off resonance", "program": "The DFT code, with our own scripts for the modes, their symmetries and their areas", "known_error": "In our tests on 40 insulators, half of 110 measured Raman lines were met within 1.4%, and nine in ten within 7%."}, "notes": ["Strongest means of largest area. Widths aren't calculated, and a narrow line may stand taller.", "Only a few kinds of bond are examined in naming a mode's motion, so it may also stretch others.", "The values leave out spin–orbit coupling.", "The remaining notes are on the crystal's structure and ground state.", "The ground state's two gaps alone don't show whether spin–orbit coupling has inverted the bands.", "r²SCAN+rVV10 puts Cu's and Ag's filled d levels too high, so such a compound's gap is typically 0.6 to 1.1 eV too narrow, and can close.", "With spin–orbit coupling a gap in r²SCAN+rVV10 is usually too narrow, unless the bands are inverted, so it needn't be nearer the real one than the gap without."], "caution": "Some of these results are doubtful; see the notes after them.", "values": {"lines_allowed_by_symmetry": 15, "strongest_line_cm-1": null, "strongest_line_percent_of_area": null, "strongest_line_efficiency_1e-9_per_cm_per_sr": null, "total_efficiency_1e-9_per_cm_per_sr": null, "lines": [{"frequency_cm-1": 24, "symmetry": "E", "area_percent_of_strongest": null, "kinetic_energy_and_motion": "Ag 51%, Te 43%"}, {"frequency_cm-1": 49, "symmetry": "B", "area_percent_of_strongest": null, "kinetic_energy_and_motion": "Ag 44%, Te 33%, Zn 21%"}, {"frequency_cm-1": 58, "symmetry": "B", "area_percent_of_strongest": null, "kinetic_energy_and_motion": "Ag 59%, Te 29%"}, {"frequency_cm-1": 64, "symmetry": "E", "area_percent_of_strongest": null, "kinetic_energy_and_motion": "Te 51%, Ag 18%, Zn 16%"}, {"frequency_cm-1": 114, "symmetry": "E", "area_percent_of_strongest": null, "kinetic_energy_and_motion": "Ag 62%, Te 25%"}, {"frequency_cm-1": 124, "symmetry": "A", "area_percent_of_strongest": null, "kinetic_energy_and_motion": "Te 100%"}, {"frequency_cm-1": 127, "symmetry": "B", "area_percent_of_strongest": null, "kinetic_energy_and_motion": "Te 48%, Ag 35%"}, {"frequency_cm-1": 128, "symmetry": "A", "area_percent_of_strongest": null, "kinetic_energy_and_motion": "Te 100%"}, {"frequency_cm-1": 133, "symmetry": "B", "area_percent_of_strongest": null, "kinetic_energy_and_motion": "Te 55%, Ag 35%"}, {"frequency_cm-1": 140, "symmetry": "E", "area_percent_of_strongest": null, "kinetic_energy_and_motion": "Te 57%, Ag 42%"}, {"frequency_cm-1": 141, "symmetry": "A", "area_percent_of_strongest": null, "kinetic_energy_and_motion": "Te 100%"}, {"frequency_cm-1": 179, "symmetry": "B", "area_percent_of_strongest": null, "kinetic_energy_and_motion": "Zn 50%, Te 49%; stretches Zn–Te"}, {"frequency_cm-1": 180, "symmetry": "E", "area_percent_of_strongest": null, "kinetic_energy_and_motion": "Zn 62%, Te 38%; stretches Zn–Te"}, {"frequency_cm-1": 215, "symmetry": "E", "area_percent_of_strongest": null, "kinetic_energy_and_motion": "Ge 72%, Te 28%; stretches Ge–Te"}, {"frequency_cm-1": 218, "symmetry": "B", "area_percent_of_strongest": null, "kinetic_energy_and_motion": "Ge 73%, Te 26%; stretches Ge–Te"}], "optical_modes_by_where_symmetry_allows_them": {"Raman": "3A", "Raman and infrared": "6B + 6E"}, "mean_electronic_permittivity": 11.76}, "structure": {"cell": {"a": 6.319, "c": 12.005}, "sites": [["Ag", "2a", 0, 0, 0], ["Ag", "2c", 0, 0.5, 0.25], ["Zn", "2b", 0, 0, 0.5], ["Ge", "2d", 0, 0.5, 0.75], ["Te", "8g", 0.2305, 0.2534, 0.6242]], "relaxed_in": "r²SCAN+rVV10", "starting_structure": "a calculated one, made by putting other elements into a structure from the Materials Project or the Crystallography Open Database and relaxing it with the learned potential PET-OMat"}, "ground_state": {"method": "r²SCAN+rVV10", "program": "dft", "energy_above_hull_meV_per_atom": 0, "magnetic_order": "none"}, "notes_on_the_results": {"notes": ["In r²SCAN+rVV10 the least direct gap is only 0.43 eV, under our limit of 0.7 eV, below which a response of third order depends strongly on the gap, and may not be converged. So the lines' areas are unsettled, and nothing that rests on them counts as a value.", "Its lines under 50 cm⁻¹ aren't counted among the strongest, in the shares or in the efficiencies. They lie close to the laser's own line, and their areas go nearly as the inverse square of an unsure frequency. As calculated, and in percent of the strongest line above 50 cm⁻¹, those areas are 2 at 24 and 5 at 49 cm⁻¹.", "By the unsettled areas, the line of largest area above 50 cm⁻¹, at 141 cm⁻¹ and of symmetry A, has an efficiency of 80329 × 10⁻⁹ per cm and steradian, and 47% of the area of all the transverse lines above 50 cm⁻¹. Together, they have 169197 × 10⁻⁹ per cm and steradian.", "In the vibration at 141 cm⁻¹, with the largest move of an atom taken as 0.1 Å, the first-order changes of length include +0.09 Å for Ge–Te (2.61 Å long), −0.07 Å for Zn–Te (2.63 Å long) and −0.03 to 0.00 Å for Ag–Te (2.75 to 2.78 Å long, and changing most at 2.75).", "With a least direct gap of only 0.43 eV in r²SCAN+rVV10, the Raman strengths are rough, and in our test a gap of 1.2 eV gave ZnO the wrong strongest line. They grow fast as a gap narrows, so any error in the gap shows in them, and a laser of 2.33 eV that is near the real gap, or above it, gives other strengths, by resonance.", "Polar modes are given at their transverse frequencies, with only the Raman area that is scattered within about 15 cm⁻¹ of those. Their longitudinal and oblique waves scatter at other frequencies, up to 223 cm⁻¹, and are left out of the lines, the total and the shares.", "A separate calculation of its harmonic spectrum, by frozen waves, found no imaginary mode at its own wavevectors."]}, "run_times": {"this_property": ["r²SCAN+rVV10 finite-difference Γ-point phonons with their ground state (8 atoms, 147 k-points): 5.4 min on 4 vCPUs (Intel Xeon 6975P-C).", "r²SCAN DFPT permittivity and Born charges with their ground state (8 atoms, 147 k-points, further k-points of its own for the field's response): 3.0 min on 4 vCPUs (Intel Xeon 6975P-C).", "r²SCAN DFPT Raman tensors and χ⁽²⁾ with their ground state (8 atoms, 4×4×4 k-mesh, 9×9×9 k-mesh for the density and further k-points of its own for the field's response): 61 s on one H100 GPU.", "Together these used 34 vCPU-minutes and 61 s of an H100."]}}